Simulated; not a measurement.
{"formula": "Ca3Pt8Au", "space_group": "R3m", "property": "orbital make-up of the electronic states", "method": {"name": "r²SCAN, with Löwdin's projections of the states", "program": "our DFT code", "known_error": "In our tests on 61 crystals, our DFT code and VASP agreed within 0.05 eV on a centre and 1 point on a share nine times in ten, but another choice of orbitals often changes a share by 10 to 60% of itself, and typically moves a centre by 0.1 eV, or by 0.3 for an early metal's d and 0.7 for a metal's p."}, "notes": ["Our DFT code projects the states on free atoms' orbitals, made orthogonal by Löwdin's method, and our own script averages over energy, so counts and shares are approximate.", "A shell's centre is the mean energy of the middle 80% of its filled states, over all its element's atoms, and its marks are the means around their 10% and 90% points. Its count includes its share of the bonds, so a formally empty shell has one too.", "Energies are from the Fermi level, and states are counted down to −12 eV. A shell may have gaps between its marks, so its centre is a mean and needn't be a level. Weight in a distant band can pull a mark far out, and the centre too.", "Densities of states are of both spins, and are converged to about 5%, except beside narrow peaks and in dips. Those at the Fermi level are averaged over about 0.1 eV, so beside a steep edge they take in its tail.", "The rest of the states lies in shells that aren't named, such as most elements' outer s, or in no orbital, as between the atoms. Most metals' empty p shells aren't projected on, so their neighbours' counts and shares take in part of that weight.", "The empty d shell of Ca is projected on for the shares, and not for the counts.", "The d shell of Ca is wide enough to take in part of the neighbours' states, so its weight at the Fermi level can be too high.", "These states are calculated without spin–orbit coupling, which would split Au 5d and Pt 5d."], "values": {"filled_shells": {"Pt 5d": {"electrons_per_atom": 9.1, "centre_eV": -3.18, "lower_mark_eV": -5.4, "upper_mark_eV": -1.1}, "Au 5d": {"electrons_per_atom": 9.8, "centre_eV": -3.64, "lower_mark_eV": -5.0, "upper_mark_eV": -1.8}}, "states_at_the_fermi_level_per_eV_per_atom": 0.64, "mean_states_per_eV_per_atom_in_ranges_from_the_fermi_level": {"−1.5 to 0 eV": 0.88, "−0.3 to 0 eV": 0.61, "0 to 0.3 eV": 0.46, "0 to 1.5 eV": 0.39}, "shares_at_the_fermi_level_percent": {"Pt 5d": 62, "Ca 3d": 10, "Au 5d": 1, "the rest": 27}, "states_at_the_fermi_level_per_eV_per_atom_of_its_element": {"Ca 3d": 0.27, "Pt 5d": 0.6, "Au 5d": 0.063}}, "structure": {"cell": {"a": 5.362, "c": 26.346}, "sites": [["Ca", "3a", 0, 0, 0], ["Ca", "3a", 0, 0, 0.1297], ["Ca", "3a", 0, 0, 0.5122], ["Pt", "3a", 0, 0, 0.3172], ["Pt", "3a", 0, 0, 0.8175], ["Pt", "9b", 0.1673, 0.8327, 0.4006], ["Pt", "9b", 0.1667, 0.8333, 0.9009], ["Au", "3a", 0, 0, 0.6327]], "relaxed_in": "r²SCAN", "starting_structure": "a calculated one from the Alexandria database"}, "ground_state": {"method": "r²SCAN", "program": "our DFT code", "energy_above_hull_meV_per_atom": 3, "magnetic_order": "none"}, "notes_on_the_results": {"notes": ["Within 1.5 eV of the Fermi level the density of states, per eV and atom and averaged over about 0.1 eV, is highest (2.16) at the lower end of that range. Within 1.5 eV of the Fermi level it is lowest (0.24) at +1.10 eV."]}, "run_times": {"this_property": ["Our DFT code, r²SCAN single point with density of states, 2 runs (12 atoms, 8×8×8 k-mesh, 14×14×14 k-mesh for the density of states): 83 to 85 s each on 16 vCPUs (AMD EPYC).", "Of these, the runs added for the analysis of the shells (methods run: r²SCAN) used 23 vCPU-minutes.", "Of these, the runs added for the analysis of the Fermi level (methods run: r²SCAN) used 22 vCPU-minutes.", "A calculation may also rest on runs that weren't added for it."]}}